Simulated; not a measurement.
{"formula": "Hg2CdF8", "space_group": "P-1", "property": "band gap", "method": {"name": "HSE06, without phonons or spin–orbit coupling, but for the values that name the coupling", "program": "dft", "known_error": "We have no test on such magnets, and in our tests on 44 magnetic insulators of 3d metals HSE06 missed the measured gap by 0.7 eV on average."}, "notes": ["Whether the gap is direct is judged in the zone of the magnetic cell, which is twice as large as the crystal's primitive cell and folds its bands.", "That is with the moments along c, and is only an estimate, since a magnet's band edges may be other states in the two methods.", "The remaining notes are on the crystal's structure and ground state.", "r²SCAN+rVV10 can choose the wrong magnetic order, or give one to a crystal that really has none."], "structure": {"cell": {"a": 4.94, "b": 5.889, "c": 5.893, "alpha": 72.22, "beta": 78.49, "gamma": 79.47}, "sites": [["Hg", "2i", 0.2952, 0.3476, 0.3372], ["Cd", "1a", 0, 0, 0], ["F", "2i", 0.242, 0.6364, 0.0336], ["F", "2i", 0.25, 0.054, 0.638], ["F", "2i", 0.2338, 0.5771, 0.5516], ["F", "2i", 0.31, 0.1258, 0.1269]], "relaxed_in": "r²SCAN+rVV10", "starting_structure": "a calculated one from the Alexandria database"}, "values": {"band_gap_eV": 1.83, "gap_type": "indirect", "least_direct_gap_eV": 2.0, "band_gap_with_spin_orbit_eV": 1.81, "sizes_of_the_largest_moments_within_atomic_spheres_μB": {"Hg": 0.35, "F": 0.17}}, "ground_state": {"method": "r²SCAN+rVV10", "program": "dft", "energy_above_hull_meV_per_atom": 55, "band_gap_eV": 0.57, "band_gap_with_spin_orbit_eV": 0.55, "magnetic_order": "antiferromagnetic"}, "notes_on_the_results": {"notes": ["The gap with spin–orbit coupling is HSE06's, less the 0.02 eV that the coupling takes from the gap in r²SCAN+rVV10 on this structure."]}, "run_times": {"this_property": ["HSE06 single point with band energies (22 atoms, 24 k-points, bands at 6 k-points, spin-polarised): 77 s on 16 vCPUs (Intel Xeon)."]}}